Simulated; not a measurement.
{"formula": "Ba2SrAu2", "space_group": "P4/mbm", "property": "Bader charges", "method": {"name": "r²SCAN, with Bader's analysis of the density", "program": "our DFT code", "known_error": "In our tests on over 100 crystals, our DFT code's and VASP's mean charges of an element differed by 0.01 e in the median, and by about 0.3 e at most, in perchlorates, where our DFT code's match a calculation with all the electrons."}, "notes": ["A Bader charge is not an oxidation state: in a salt it's usually smaller, and in an alloy it also counts how the atoms share the space.", "Our own script averages the atoms' charges, and gives any maximum of the density on a bond between two like atoms of a non-metal or metalloid to those atoms.", "Electrons between the atoms, as in an electride, count as an atom's unless the density has a maximum there.", "The values leave out spin–orbit coupling."], "structure": {"cell": {"a": 8.8, "c": 4.646}, "sites": [["Ba", "4g", 0.1555, 0.6555, 0], ["Sr", "2b", 0, 0, 0.5], ["Au", "4h", 0.3555, 0.8555, 0.5]], "relaxed_in": "r²SCAN", "starting_structure": "a calculated one from the Open Quantum Materials Database"}, "values": {"mean_charges_e": {"Ba": 1.11, "Sr": 0.79, "Au": -1.5}, "mean_basin_volumes_Å3": {"Ba": 31.3, "Sr": 33.0, "Au": 42.2}}, "ground_state": {"method": "r²SCAN", "program": "our DFT code", "energy_above_hull_meV_per_atom": 16, "magnetic_order": "none"}, "run_times": {"this_property": ["Our DFT code, r²SCAN single point with Bader charges (10 atoms, 252 k-points): 26 s on 4 vCPUs (AMD EPYC)."]}}